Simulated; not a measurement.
{"formula": "C12H36Cl2MoP4", "space_group": "I-42m", "property": "relaxed structure and formation energy", "method": {"name": "r²SCAN+rVV10", "program": "dft", "known_error": "On molecular and organic crystals with hydrogen in our tests, none with a Hubbard U, it put 14 formation energies 0.1 eV per atom below their measured enthalpies, and made volumes 5% too small, on average. Its competing phases and elements may have used any of our builds. Put on one zero, their energies agreed within 0.13 meV per atom in nine of ten, but about one magnetic run in fifty ended in another state."}, "notes": ["The hull is built from a list of measured and predicted phases of these elements, in the same method. Most of those were relaxed by a learned potential and then loosely by DFT, which in a few left the potential's cell as it was.", "In our tests the cohesive energies of 22 transition metals missed by 0.4 eV per atom on average, and a compound carries its elements' errors in proportion.", "The formation energy leaves out zero-point energy, which matters with so much hydrogen.", "The cohesive energy is relative to free atoms, and not to free molecules.", "An organic compound can lie far above the hull and still keep, since its bonds change only over high barriers.", "The groups are judged by their atoms' distances, and leave out bonds to metals.", "A label such as C1 counts that element's sites, in the structure's order.", "Our list of phases has no other structure of this formula, so none was compared.", "Without a U, the gap in r²SCAN+rVV10 of a compound with moments on an open d shell can be several times too narrow.", "r²SCAN+rVV10 can choose the wrong magnetic order, or give one to a crystal that really has none."], "caution": "Some of these results are doubtful; see the notes after them.", "structure": {"cell": {"a": 9.385, "c": 11.92}, "sites": [["Mo", "2a", 0, 0, 0], ["C", "8i", 0.2283, 0.2283, 0.4163], ["C", "16j", 0.1293, 0.3378, 0.1197], ["P", "8i", 0.1846, 0.1846, 0.0348], ["H", "8i", 0.1496, 0.1496, 0.4437], ["H", "16j", 0.056, 0.4047, 0.0725], ["H", "16j", 0.0738, 0.2981, 0.1938], ["H", "16j", 0.0988, 0.2786, 0.6454], ["H", "16j", 0.1758, 0.3083, 0.3646], ["Cl", "4e", 0, 0, 0.2081]], "relaxed_in": "r²SCAN+rVV10", "before_relaxation": {"source": "a calculated one from the Materials Project", "space_group": "I-42m", "cell": {"a": 9.881, "c": 12.817}, "sites": [["Mo", "2a", 0, 0, 0], ["C", "8i", 0.2374, 0.2374, 0.4233], ["C", "16j", 0.1288, 0.3253, 0.112], ["P", "8i", 0.1775, 0.1775, 0.0327], ["H", "8i", 0.1634, 0.1634, 0.4521], ["H", "16j", 0.0566, 0.3889, 0.0696], ["H", "16j", 0.0813, 0.2888, 0.1841], ["H", "16j", 0.1145, 0.281, 0.6317], ["H", "16j", 0.1852, 0.3124, 0.3746], ["Cl", "4e", 0, 0, 0.1934]]}}, "values": {"formation_energy_eV_per_atom": -0.267, "energy_above_hull_meV_per_atom": 42, "cohesive_energy_eV_per_atom": 3.89, "band_gap_eV": 1.64, "gap_is_direct": false, "least_direct_gap_eV": 1.68, "density_g_per_cm3": 1.49, "volume_Å3_per_atom": 9.54, "magnetic_order": "ferromagnetic", "kind_of_order_is_decided_in_this_method": false, "net_moment_μB_per_formula_unit": 2.0, "covalent_groups_of_non_metals_per_formula_unit": {"C3H9P": 4}, "dimensions_of_bonding": 0, "is_polar": false, "nearest_neighbours_Å": {"C–H": 1.09, "C–P": 1.83, "Mo–Cl": 2.48}, "neighbours": {"Mo": "2 Cl at 2.48 Å and 4 P at 2.48 Å [MoCl₂P₄ octahedron, angles 80 to 100°]", "C1 and C2": "3 H at 1.09 Å and 1 P at 1.83 Å", "P": "3 C at 1.83 Å and 1 Mo at 2.48 Å", "H1, H2, H3, H4 and H5": "1 C at 1.09 Å", "Cl": "1 Mo at 2.48 Å"}, "lowest_mixture_of_other_formulas": [{"formula": "C4H12PCl", "space_group": "P6_3mc", "share_of_atoms": 0.654, "formation_energy_eV_per_atom": -0.318, "structure_is_by_analogy": true}, {"formula": "CH4", "space_group": "I-43m", "share_of_atoms": 0.273, "formation_energy_eV_per_atom": -0.258, "structure_is_from": "the Materials Project"}, {"formula": "MoP2", "space_group": "Cmc2_1", "share_of_atoms": 0.054, "formation_energy_eV_per_atom": -0.579, "structure_is_from": "the Materials Project"}, {"formula": "C", "share_of_atoms": 0.018}], "energy_above_that_mixture_meV_per_atom": 42}, "notes_on_the_results": {"notes": ["DFT reaches this structure both by itself and after a learned potential has taken the relaxation's first steps. No distortion of lower symmetry was looked for, except any that an order of spins or orbitals brings, so the crystal may be unstable against one.", "Another state ties with parallel spins, which are shown by convention.", "The strongest bonds, judged by their lengths, form separate MoC₁₂P₄H₃₆Cl₂ groups, and the shortest contact between those is H–H at 2.08 Å. Between atoms other than H it is C–C at 3.80 Å.", "The formation energy is relative to bcc Mo, graphite, black P (measured enthalpies usually start from red P or else from white P, which lies higher), H₂ molecules and Cl₂ molecules.", "The relaxed crystal is itself among the listed phases, one from the Materials Project, and the Materials Project or the COD lists a sample in its space group.", "The magnetic order is undecided, since the lowest states are too close to rank with confidence. The spins lie 8.9 Å or more apart and hardly couple, so they would be paramagnetic at all but the lowest temperatures.", "The gap depends on the order: in r²SCAN+rVV10 and on the same k-points, another state, with opposed spins and no net moment, has a gap that is 0.08 eV wider.", "The band gap is indirect, from Γ to the zone-boundary point k = (0.5, 0.5, 0). Both edges of the gap belong to the minority spin. The least direct gap within one spin lies at the zone-boundary point k = (0.5, 0.5, 0). Here k is in the reciprocal axes of the conventional cell."]}, "run_times": {"relaxation_and_ground_state": ["The learned potential PET-MAD, first guess at the structure, which DFT may not use (55 atoms): 26 s on 4 vCPUs (AMD EPYC).", "r²SCAN+rVV10 single point, 11 runs: from 9 s (55 atoms, 16 k-points, spin-polarised, light settings) to 27 s (110 atoms, 32 k-points, spin-polarised, light settings) on 16 vCPUs (AMD EPYC), summing to 2.9 min.", "r²SCAN+rVV10 single point (55 atoms, 16 k-points, light settings): 16 s on 4 vCPUs (AMD EPYC).", "r²SCAN+rVV10 relaxation, 10 runs: from 13 s (55 atoms, 72 k-points, 2 steps) to 48 s (110 atoms, 8 k-points, spin-polarised, 11 steps) on 16 vCPUs (AMD EPYC), summing to 4.3 min.", "r²SCAN+rVV10 single point with band energies, 2 runs (55 atoms, 72 k-points, spin-polarised): 28 s (bands at 15 k-points) and 43 s (bands at 38 k-points) on 16 vCPUs (AMD EPYC).", "Together these used 2.3 vCPU-hours."]}}